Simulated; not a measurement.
{"formula": "Sc3TiN4", "space_group": "Cmmm", "property": "relaxed structure and formation energy", "method": {"name": "r²SCAN", "program": "dft", "known_error": "On compounds other than oxides and halides in our tests, it missed measured formation enthalpies by 0.06 eV per atom and volumes by 1.6% on average. Its competing phases and elements may have used one too. Put on one zero, their energies agreed within 0.13 meV per atom in nine of ten, but about one magnetic run in fifty ended in another state."}, "notes": ["A learned potential took the relaxation's first steps, and DFT finished it. No distortion of lower symmetry was looked for, except any that an order of spins or orbitals brings, so the crystal may be unstable against one.", "The hull is built from a list of measured and predicted phases of these elements, in the same method. Most of those were relaxed by a learned potential and then loosely by DFT, which in a few left the potential's cell as it was.", "In our tests the cohesive energies of 22 transition metals missed by 0.4 eV per atom on average, and a compound carries its elements' errors in proportion.", "The states at the Fermi level are averaged over about 0.1 eV.", "A label such as Sc1 counts that element's sites, in the structure's order.", "The formation energy is relative to hcp Sc (ferromagnetic in r²SCAN, unlike the real metal; the moments lower it by about 40 meV per atom), ω-Ti (lower in r²SCAN than its usual form) and N₂ molecules.", "Our list of phases has no other structure of this formula, so none was compared."], "structure": {"cell": {"a": 6.262, "b": 8.827, "c": 3.123}, "sites": [["Sc", "2a", 0, 0, 0], ["Sc", "4f", 0.25, 0.25, 0.5], ["Ti", "2b", 0.5, 0, 0], ["N", "4h", 0.2601, 0, 0.5], ["N", "4i", 0, 0.2561, 0]], "relaxed_in": "r²SCAN", "before_relaxation": {"source": "a calculated one from the Alexandria database", "space_group": "Cmmm", "cell": {"a": 6.291, "b": 8.866, "c": 3.136}, "sites": [["Sc", "2a", 0, 0, 0], ["Sc", "4f", 0.25, 0.25, 0.5], ["Ti", "2b", 0.5, 0, 0], ["N", "4h", 0.26, 0, 0.5], ["N", "4i", 0, 0.2561, 0]]}}, "values": {"formation_energy_eV_per_atom": -2.122, "energy_above_hull_meV_per_atom": 3, "cohesive_energy_eV_per_atom": 6.61, "band_gap_eV": 0.0, "states_at_fermi_level_per_eV_per_atom": 0.18, "unenhanced_sommerfeld_coefficient_mJ_per_K2_per_mol_of_atoms": 0.41, "density_g_per_cm3": 4.59, "volume_Å3_per_atom": 10.79, "magnetic_order": "none", "dimensions_of_bonding": 3, "is_polar": false, "nearest_neighbours_Å": {"Ti–N": 2.15, "Sc–N": 2.21}, "neighbours": {"Sc1": "6 N at 2.26 Å, 10 Sc at 3.12 Å and 2 Ti at 3.13 Å [ScN₆ octahedron]", "Sc2": "6 N at 2.21 Å, 8 Sc (6 at 3.12 and 2 at 3.13 Å) and 4 Ti at 3.12 Å [ScN₆ octahedron]", "Ti": "6 N (2 at 2.15 and 4 at 2.17 Å), 2 Ti at 3.12 Å and 10 Sc (8 at 3.12 and 2 at 3.13 Å) [TiN₆ octahedron]", "N1": "2 Ti at 2.17 Å and 4 Sc (2 at 2.21 and 2 at 2.26 Å)", "N2": "1 Ti at 2.15 Å and 5 Sc (4 at 2.21 and 1 at 2.26 Å)"}, "lowest_mixture_of_other_formulas": [{"formula": "Sc5TiN6", "space_group": "C2/m", "share_of_atoms": 0.75, "formation_energy_eV_per_atom": -2.145, "structure_is_from": "Alexandria"}, {"formula": "ScTiN2", "space_group": "R-3m", "share_of_atoms": 0.25, "formation_energy_eV_per_atom": -2.065, "structure_is_from": "Alexandria"}], "energy_above_that_mixture_meV_per_atom": 3}, "notes_on_the_results": {"notes": ["The relaxed crystal is itself among the listed phases, one from Alexandria.", "No lower state came from starting with parallel or opposed spins."]}, "run_times": {"relaxation_and_ground_state": ["The learned potential PET-MAD, first guess at the structure, which DFT may not use (8 atoms): 11 s on 4 vCPUs (AMD EPYC).", "r²SCAN single point, 7 runs (8 atoms): from 7 s to 14 s (both of those: 384 k-points, spin-polarised, light settings) on 4 vCPUs, summing to 65 s.", "r²SCAN single point, 4 runs (16 atoms, spin-polarised, light settings): from 7 s to 10 s (both of those: 192 k-points) on 16 vCPUs (AMD EPYC), summing to 33 s.", "r²SCAN relaxation (8 atoms, 432 k-points, 5 steps): 13 s on 4 vCPUs (Intel Xeon 6975P-C).", "r²SCAN single point with band energies (8 atoms, 540 k-points, bands at 403 k-points): 11 s on 4 vCPUs (AMD EPYC).", "Together these used 15 vCPU-minutes."]}}